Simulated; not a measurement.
{"formula": "Sc5TiN6", "space_group": "C2/m", "property": "surface energy and work function", "of": {"face": "(1 0 -1)", "termination": "Sc5TiN6, with Sc5TiN6 at 2.22 Å beneath it as cut"}, "method": {"name": "r²SCAN on a slab", "program": "dft", "known_error": "In our r²SCAN tests, work functions were 0.2 eV too low on average and up to 0.7 (37 faces of 16 crystals), and five elements' mean surface energies within 21% of measurement; compounds' are untested."}, "notes": ["The surface stress is rough: in our test on one face of a metal, it went from 0.8 to 1.9 N/m with the mesh and the thickness.", "The cut breaks 27.0 Sc–Sc (3.14 to 3.15 Å), 16.9 Sc–N (2.22 to 2.28 Å), 13.5 Sc–Ti (3.14 Å) and 3.4 Ti–N (2.16 Å) bonds per nm², for the two new faces together.", "The slab is bare and stoichiometric. A learned potential (PET-OMat) chose its cut and starting positions, from which r²SCAN relaxed it. A reconstruction may have been missed, and no other thickness was tried."], "values": {"surface_energy_J_per_m2": 1.38, "work_function_eV": 2.55, "tensile_surface_stress_averaged_over_directions_N_per_m": 3.2, "outer_atoms_move_out_from_slab_middle_A": {"N": -0.03, "Sc": -0.05, "Ti": -0.2}}, "structure": {"cell": {"a": 5.443, "b": 9.426, "c": 5.442, "beta": 109.5}, "sites": [["Sc", "2a", 0, 0, 0], ["Sc", "4g", 0, 0.3338, 0], ["Sc", "4h", 0, 0.1666, 0.5], ["Ti", "2d", 0, 0.5, 0.5], ["N", "4i", 0.2579, 0, 0.7439], ["N", "8j", 0.2431, 0.3382, 0.7441]], "relaxed_in": "r²SCAN", "starting_structure": "a calculated one from the Alexandria database", "slab": {"atoms": 60, "thickness_A": 11.1, "surface_cell": {"a": 6.28, "b": 9.43, "gamma": 90.0}}}, "ground_state": {"method": "r²SCAN", "program": "dft", "energy_above_hull_meV_per_atom": 0, "magnetic_order": "none"}, "run_times": {"this_property": ["The learned potential PET-OMat, first guess at the structure, which DFT may not use (12 atoms): 7 s on 4 vCPUs (AMD EPYC).", "The learned potential PET-OMat, screening and relaxations of candidate slabs, 3 runs (at most 112 atoms): from 23 s (1 face) to 5.8 min (17 faces) on 16 vCPUs, summing to 6.9 min.", "r²SCAN relaxation in a fixed cell, 3 runs (cell with vacuum, 5 steps): from 36 s (36 atoms, 49 k-points) to 51 s (60 atoms, 30 k-points) on 16 vCPUs (AMD EPYC), summing to 2.2 min.", "r²SCAN single point, 6 runs: from 28 s (12 atoms, 1,400 k-points) to 56 s (60 atoms, 56 k-points, cell with vacuum) on 16 vCPUs (AMD EPYC), summing to 4.2 min.", "Together these used 3.6 vCPU-hours.", "These runs were for 3 cuts of its faces together."]}}